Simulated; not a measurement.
{"property": "how strain changes a point defect's energies", "host": "B2 RuAl", "formula": "RuAl", "defect": "Ge on a site of Al", "symbol": "Ge_Al", "method": "Plane-wave PAW DFT, in a supercell of 128 sites with 6×6×6 k-points, Methfessel–Paxton smearing of 0.2 eV and the defect's own symmetry, at 0 K and without vibrations, dispersion or spin–orbit coupling. It started on that site and was rattled and relaxed, and no other site was searched. PBEsol relaxed the atoms to 0.005 eV/Å without strain, and to 0.01 at each strain of the series. r²SCAN and RPBE each moved the atoms again, without strain. Each method has its own lattice and elastic constants, and its cutoff's middle is 390 eV in PBEsol, 450 eV in r²SCAN and 390 eV in RPBE. Each relaxed cell was searched for lower electronic states of that symmetry. A strained one starts from the unstrained structure and magnetic order, so another form may come lower under strain. Dipoles come from the stress less the perfect supercell's, averaged over the defect's own symmetry.", "known_error": "On about 4×4×4 k-points the main method (PBEsol, or RPBE in Fe, Co and Ni) missed 63 measured volumes of solutes and vacancies in elemental metals by just over 25% of their mean size on average, with every clear sign right, which narrowly fails a mark that was set beforehand. It was worst in iron and for both vacancies that were checked, whose contractions came out about twice the measured ones. No compound was checked. The series' departures from straight lines depend on the k-mesh, and are unsure.", "definitions": "Strain and stress are positive in tension. The conventional cell's a lies along x and its b in the plane of x and y, and tensors are listed as xx, yy, zz, yz, xz and xy. The elastic dipole is minus the formation energy's slope in the strain, with the atoms' chemical potentials fixed. The relaxation volume is that energy's slope in the pressure, where 1 Å³ is 6.24 meV/GPa. It's the crystal's change of volume at a fixed number of sites. An atom's listed neighbours are only its nearest, and may leave out bonds that are over about a tenth longer. Under biaxial strain the crystal is a film on the named plane with a free face, and under uniaxial stress a bar along the named direction with free sides, both by linear elasticity.", "notes": [], "host_crystal": {"space_group": "Pm-3m", "a_b_c_Å": {"PBEsol": [2.976, 2.976, 2.976], "r²SCAN": [2.983, 2.983, 2.983], "RPBE": [3.021, 3.021, 3.021]}, "volume_per_atom_Å3": {"PBEsol": 13.18, "r²SCAN": 13.27, "RPBE": 13.79}, "bulk_modulus_GPa": {"PBEsol": 219, "r²SCAN": 221, "RPBE": 194}, "elastic_constants_in_PBEsol_GPa": {"C11": 337, "C12": 160, "C44": 136}}, "structure_in_PBEsol": {"point_group_within_0.04_Å": "m-3m", "in_words": "One Ge has 8 Ru at 2.55 Å, and lies on a site of Al, which in the perfect crystal has 8 neighbours at a mean 2.58 Å.", "nearest_atoms_Å": ["Ge 0.00 0.00 0.00", "Ru -1.47 -1.47 -1.47", "Ru -1.47 -1.47 1.47", "Ru 1.47 -1.47 -1.47", "Ru 1.47 -1.47 1.47", "Ru -1.47 1.47 -1.47", "Ru 1.47 1.47 -1.47", "Ru -1.47 1.47 1.47", "Ru 1.47 1.47 1.47"]}, "Bader_charges_and_volumes_in_PBEsol": "Ge +0.29 e and 11.9 Å³; the perfect host's Al +1.95 e and 5.3 Å³; the perfect host's Ru -1.95 e and 21.1 Å³", "elastic_dipole_eV": {"PBEsol": [0.0, 0.0, 0.0, 0.0, 0.0, 0.0], "r²SCAN": [0.1, 0.1, 0.1, 0.0, 0.0, 0.0], "RPBE": [0.2, 0.2, 0.2, 0.0, 0.0, 0.0]}, "relaxation_volume_Å3": {"PBEsol": 0.0, "r²SCAN": 0.0, "RPBE": 0.2}, "slopes_of_the_formation_energy": {"meV_per_%_of_biaxial_strain": {"(0 0 1)": {"PBEsol": 0, "r²SCAN": -1, "RPBE": -2}}, "meV_per_%_of_strain_under_uniaxial_stress": {"[1 0 0]": {"PBEsol": 0, "r²SCAN": 0, "RPBE": -1}}}, "agreement_of_the_methods": "Each of the defect's volumes and slopes has 3 methods. All are close to zero in every method.", "series_in_PBEsol": {"hydrostatic_pressure": {"volume_change_%": [-1.5, 0.0, 1.5], "pressure_GPa": [3.41, 0.0, -3.17], "defect": {"change_in_formation_energy_meV": [1, 0, 0], "mean_distance_from_Ge_to_its_8_nearest_Ru_Å": [2.536, 2.547, 2.558]}}, "biaxial_strain_on_(0 0 1)": {"strain_%": [-2.0, -1.0, 0.0, 1.0, 2.0], "stress_GPa": [-7.35, -3.56, 0.0, 3.35, 6.53], "volume_change_per_unit_strain": 1.05, "defect": {"change_in_formation_energy_meV": [12, 3, 0, 3, 12], "mean_distance_from_Ge_to_its_8_nearest_Ru_Å": [2.532, 2.539, 2.547, 2.555, 2.563]}}, "uniaxial_stress_along_[1 0 0]": {"strain_%": [-1.0, 0.0, 1.0], "stress_GPa": [-2.4, 0.0, 2.28], "volume_change_per_unit_strain": 0.36, "defect": {"change_in_formation_energy_meV": [1, 0, 1], "mean_distance_from_Ge_to_its_8_nearest_Ru_Å": [2.544, 2.547, 2.55]}}}, "run_times": ["PBEsol relaxation, in the DFT code (128 atoms): 26 s on 32 vCPUs (Intel Xeon).", "PBEsol relaxation and search for lower states of the perfect supercell, in the DFT code (128 atoms): 69 s on 32 vCPUs (AMD EPYC).", "PBEsol relaxation and search for lower states, in the DFT code (128 atoms): 209 s on 32 vCPUs (AMD EPYC).", "PBEsol relaxations and searches for lower states under strain of the perfect supercell, in the DFT code, 3 runs (128 atoms): 167 to 805 s each on 32 vCPUs (AMD EPYC).", "PBEsol relaxations and searches for lower states under strain, in the DFT code, 3 runs (128 atoms): 369 to 1,224 s each on 32 vCPUs (AMD EPYC, Intel Xeon).", "r²SCAN relaxation and search for lower states of the perfect supercell, in the DFT code (128 atoms): 114 s on 32 vCPUs (AMD EPYC).", "r²SCAN relaxation and search for lower states, in the DFT code (128 atoms): 289 s on 32 vCPUs (AMD EPYC).", "RPBE relaxation and search for lower states of the perfect supercell, in the DFT code (128 atoms): 80 s on 32 vCPUs (AMD EPYC).", "RPBE relaxation and search for lower states, in the DFT code (128 atoms): 231 s on 32 vCPUs (Intel Xeon)."]}